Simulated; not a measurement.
{"formula": "Ga3AlAs4", "space_group": "P-43m", "property": "a dopant's or impurity's charge states, levels and formation energy", "of": {"defect": "Ru on Al's site"}, "series": ["Guests on Al's site in Ga3AlAs4 (P-43m)", "Ru on Al's site in different crystals"], "results": {"r²SCAN": {"method": {"name": "r²SCAN supercell at one k-point, searched from several starting structures in PBEsol, corrected for its size, and set against HSE06's band edges, with the energies of the states that are stable or nearly so from a larger supercell of 96 atoms at four k-points", "program": "VASP 6.6.1 for the supercells and the alignment of the band edges, and our DFT code for the host's permittivities, gap in HSE06 and competing phases, with our own scripts for the search, the relaxations and the size correction", "known_error": "As it's run here, against 33 measured levels of 4d and 5d metals on a site (21 in Si or Ge), this method was 0.18 eV off on average, or 14% of the gap (35% at worst), and mostly too high, where guessing mid-gap is 26% off. Any that it didn't find in the gap (5) count as at its edge. That passed our mark. The tests of the method as it's run here weren't blind: the calculation, and our rules for which values count, were refined after results on those cases had been seen, though nothing was fitted to them. Formation energies were checked only for 8 interstitial 3d metals in Si, and were 0.43 eV (16%) from measured ones on average, and mostly too low.", "formation_energies": "They are VASP's, all raised by 0.01 eV, which is our DFT code's difference from it on single points at a charge of 0, each with its own elements. That is because VASP's PAW files here are lighter."}, "values": {"host_band_gap_in_HSE06_eV": 1.67, "stable_charges": [1, 0, -1, -2], "transition_levels": [{"charges": "+1/0", "above_valence_band_eV": 0.83, "below_conduction_band_eV": 0.84}, {"charges": "0/-1", "above_valence_band_eV": 1.24, "below_conduction_band_eV": 0.43}, {"charges": "-1/-2", "above_valence_band_eV": 1.6, "below_conduction_band_eV": 0.08}], "formation_energy_with_fermi_level_at_valence_band_top_eV": {"+2": 2.08, "+1": 1.5, "0": 2.33, "-1": 3.58, "-2": 5.17, "-3": 7.49}, "formation_energy_with_fermi_level_in_mid_gap_eV": 2.33, "growth_for_these_energies": {"favours_the_defect": "most", "chemical_potentials_from_elements_at_0_K_eV": {"Ru": -0.6, "Al": -0.88}, "in_equilibrium_with": ["solid RuAs₂ from the Materials Project", "solid AlAs from the Materials Project", "solid Ru₂Al₃ from the Materials Project"]}, "unpaired_electrons": {"+1": 0, "0": 1, "-1": null, "-2": 3}, "capture_of_a_carrier": {"check_of_the_relaxation_energy": {"method": "r²SCAN in VASP, on its own structures, corrected for each cell's size", "in_the_first_supercell_at_one_k_point_eV": 0.18, "in_96_atoms_with_four_k_points_eV": 0.11, "note": "If the defect's level is nearly degenerate, those four can hide a real Jahn–Teller distortion, and that cell's value may itself be too low."}, "doubt": "In r²SCAN a larger supercell with four k-points makes the relaxation energy 39% lower. If the defect's level is nearly degenerate, those four can hide a real Jahn–Teller distortion, and that cell's value may itself be too low. Neither cell's value is known to be right. This capture's own is the first cell's, so it and the distance, Huang–Rhys factor, barrier and emission that go with it can't be trusted. The zero-phonon line doesn't depend on it.", "charge_before": 1, "captures": "electron", "zero_phonon_line_eV": 0.84, "relaxation_energy_eV": 0.18, "mean_phonon_energy_meV": 21, "huang_rhys_factor": null, "classical_barrier_to_nonradiative_capture_eV": null, "emission_peak_if_radiative_eV": null, "emission_width_at_300_K_eV": null}}, "bader_charges": {"method": "Bader's partition of r²SCAN's density in our DFT code, on VASP's structures and spins, in units of e. They are usually much smaller than formal charges.", "by_the_cell's_charge": {"+1": {"guest": 0.14, "atom_that_it_replaces": 2.1, "nearest_neighbours": [{"element": "As", "count": 4, "mean_charge": -0.52, "in_the_perfect_crystal": -1.1}]}, "0": {"guest": 0.12, "atom_that_it_replaces": 2.1, "nearest_neighbours": [{"element": "As", "count": 4, "mean_charge": -0.57, "in_the_perfect_crystal": -1.1}]}, "−1": {"guest": 0.09, "atom_that_it_replaces": 2.1, "nearest_neighbours": [{"element": "As", "count": 4, "mean_charge": -0.62, "in_the_perfect_crystal": -1.1}]}, "−2": {"guest": 0.04, "atom_that_it_replaces": 2.1, "nearest_neighbours": [{"element": "As", "count": 4, "mean_charge": -0.65, "in_the_perfect_crystal": -1.1}]}}}, "second_code": {"method": "Our DFT code repeated the stable states in r²SCAN as single points on VASP's structures and spins, with its own PAW files and its own energies of the elements. It then searched each for a lower electronic state, with the spin free and the atoms held. The structures, the band edges, any change in a larger supercell and any hydrogen-like estimate are taken from the first calculation, so those aren't checked.", "levels_above_valence_band": {"(+1/0)": {"VASP_eV": 0.83, "dft_eV": 0.82, "difference_as_percent_of_the_gap": -0.4}, "(0/−1)": {"VASP_eV": 1.24, "dft_eV": 1.24, "difference_as_percent_of_the_gap": -0.4}, "(−1/−2)": {"VASP_eV": 1.6, "dft_eV": 1.59, "difference_as_percent_of_the_gap": -0.4}}, "formation_energy_from_the_elements_in_mid_gap": {"VASP_eV": 2.6, "dft_eV": 2.61, "difference_as_percent": 0.2}, "search_by_charge": {"+1": "It found no state more than 0.05 eV lower.", "0": "It found no state more than 0.05 eV lower.", "−1": "It found no state more than 0.05 eV lower.", "−2": "It found no state more than 0.05 eV lower."}}, "g0w0": {"method": "Our DFT code ran G₀W₀ from r²SCAN, without spin–orbit coupling, on the host's own cell, with a k-mesh of 3×3×3, and on the defect's closed shells, with the supercell's 48 sites and one k-point. A closed shell's quasiparticle gives the level with the atoms held, and our own code corrects that for the cell's size, taking its charge as a point. VASP's energy of the relaxation that follows is added where an electron leaves, and subtracted where one arrives. A level that takes several electrons at once is the mean of its steps. These levels weren't converged in the cell's size or checked against measurements, and a d or f level can depend strongly on the functional from which G₀W₀ starts.", "host's_gap_eV": 1.77, "levels": {"(+1/0)": {"r²SCAN's_level_as_percent_of_HSE06's_gap": 50, "G₀W₀'s_level_above_its_valence_band_eV": 0.94, "as_percent_of_its_gap": 53, "steps": [{"from_charge": 1, "to_charge": 0, "G₀W₀'s_level_with_the_atoms_held_eV": 0.97, "r²SCAN's_relaxation_energy_eV": 0.18, "change_in_a_larger_supercell_eV": 0.14}]}}}}, "HSE06": {"method": {"name": "HSE06 supercell at one k-point, with the atoms relaxed from where r²SCAN left them after a search in PBEsol, and corrected for its size, with r²SCAN's changes of energy in a larger supercell of 96 atoms at four k-points", "program": "Our DFT code, after the semilocal runs in VASP 6.6.1, with our own scripts for the search, the relaxations and the size correction", "known_error": "As it's run here, against 33 measured levels of 4d and 5d metals on a site (21 in Si or Ge), this method was 0.12 eV off on average, or 10% of the gap (32% at worst), and mostly too high, where guessing mid-gap is 26% off. Any that it didn't find in the gap (6) count as at its edge. That passed our mark. The tests of the method as it's run here weren't blind: the calculation, and our rules for which values count, were refined after results on those cases had been seen, though nothing was fitted to them."}, "values": {"host_band_gap_eV": 1.67, "stable_charges": [1, 0, -1, -2], "transition_levels": [{"charges": "+1/0", "above_valence_band_eV": 0.75, "below_conduction_band_eV": 0.93}, {"charges": "0/-1", "above_valence_band_eV": 1.18, "below_conduction_band_eV": 0.49}, {"charges": "-1/-2", "above_valence_band_eV": 1.59, "below_conduction_band_eV": 0.09}], "capture_of_a_carrier": {"check_of_the_relaxation_energy": {"method": "r²SCAN in VASP, on its own structures, corrected for each cell's size", "in_the_first_supercell_at_one_k_point_eV": 0.18, "in_96_atoms_with_four_k_points_eV": 0.11, "note": "If the defect's level is nearly degenerate, those four can hide a real Jahn–Teller distortion, and that cell's value may itself be too low."}, "doubt": "In r²SCAN a larger supercell with four k-points makes the relaxation energy 39% lower. If the defect's level is nearly degenerate, those four can hide a real Jahn–Teller distortion, and that cell's value may itself be too low. Neither cell's value is known to be right. This capture's own is the first cell's, so it and the distance, Huang–Rhys factor, barrier and emission that go with it can't be trusted. The zero-phonon line doesn't depend on it.", "charge_before": 1, "captures": "electron", "zero_phonon_line_eV": 0.93, "relaxation_energy_eV": 0.19, "mean_phonon_energy_meV": 21, "huang_rhys_factor": null, "classical_barrier_to_nonradiative_capture_eV": null, "emission_peak_if_radiative_eV": null, "emission_width_at_300_K_eV": null}}}, "DD-RSH-CAM": {"method": {"name": "DD-RSH-CAM supercell at one k-point, with the atoms relaxed from where r²SCAN left them after a search in PBEsol, and corrected for its size, with r²SCAN's changes of energy in a larger supercell of 96 atoms at four k-points", "program": "Our DFT code, after the semilocal runs in VASP 6.6.1, with our own scripts for the search, the relaxations and the size correction", "known_error": "As it's run here, against 31 measured levels of 4d and 5d metals on a site (21 in Si or Ge), this method was 0.17 eV off on average, or 13% of the gap (32% at worst), and mostly too high, where guessing mid-gap is 25% off. Any that it didn't find in the gap (6) count as at its edge. That passed our mark. It gave no value for 2 more. The tests of the method as it's run here weren't blind: the calculation, and our rules for which values count, were refined after results on those cases had been seen, though nothing was fitted to them."}, "values": {"host_band_gap_eV": 1.89, "stable_charges": [1, 0, -1, -2], "transition_levels": [{"charges": "+1/0", "above_valence_band_eV": 0.74, "below_conduction_band_eV": 1.15}, {"charges": "0/-1", "above_valence_band_eV": 1.15, "below_conduction_band_eV": 0.74}, {"charges": "-1/-2", "above_valence_band_eV": 1.55, "below_conduction_band_eV": 0.35}], "capture_of_a_carrier": {"charge_before": -1, "captures": "hole", "zero_phonon_line_eV": 1.15, "relaxation_energy_eV": 0.22, "mean_phonon_energy_meV": 22, "huang_rhys_factor": 10.1, "classical_barrier_to_nonradiative_capture_eV": 0.98, "emission_peak_if_radiative_eV": 0.93, "emission_width_at_300_K_eV": 0.26}}}}, "formation_energy_from_the_elements_in_mid_gap": {"about": "The guest comes from its element at 0 K, and any atom that it replaces returns to its own, so no compound limits their chemical potentials. The Fermi level is in the middle of HSE06's gap, and each method has its own lowest charge there. The elements have r²SCAN's structures and magnetic orders in each method, but for weak moments and moves worth under 0.05 eV, and any change that r²SCAN found in a larger supercell is added in each. Unless it's noted otherwise, the r²SCAN and rev-vdW-DF2 values are VASP's, shifted by our DFT code's difference from it on single points in r²SCAN. The HSE06 value comes from the same code and supercells as its levels, with no dispersion forces. The rev-vdW-DF2 value comes from single points in VASP on r²SCAN's structures and spins, at each charge within 0.5 eV of the lowest in r²SCAN. HSE06's and rev-vdW-DF2's formation energies haven't been checked against measurements. The charge in mid-gap is 0 in r²SCAN, 0 in HSE06, +1 in rev-vdW-DF2. HSE06's value rests on elemental Ru, and a hybrid is poorly suited to a metal with partly filled d bands.", "r²SCAN": {"program": "VASP, shifted towards our DFT code", "charge": 0, "energy_eV": 2.61}, "HSE06": {"program": "our DFT code", "charge": 0, "energy_eV": 2.39, "by_charge_with_fermi_level_at_valence_band_top_eV": {"+1": 1.64, "0": 2.39, "−1": 3.57, "−2": 5.15}}, "rev-vdW-DF2": {"program": "VASP, shifted towards our DFT code", "charge": 1, "energy_eV": 2.62}, "agreement": {"on_the_sign": "they agree", "spread_eV": 0.23, "spread_as_percent_of_the_mean_size": 9}}, "explaining_quantities": {"about": "These are for the first supercell, and the charges that came out stable, except those whose energy is only an estimate. Each functional relaxes from the last one's structure, and stops once it's predicted to gain under 8 meV more (16 in r²SCAN, after its first step), so distances may be a few hundredths of an Å off its own minimum, or still the last one's. One k-point can split bonds that should be equal, by as much as 6% for a soft centre in a narrow gap, and so a splitting of that size doesn't show a real distortion. A guest's move off its site may be false too. Orbitals are Kohn–Sham ones at the supercell's one k-point, which misses the band edges, and count from that functional's own valence-band top with no correction for the cell's charge, so they aren't transition levels. The nearest atoms needn't all be bonded.", "host_band_edges_on_r²SCAN's_structure_with_the_mean_potentials_aligned": {"r²SCAN": {"valence_band_top_eV": 0.0, "conduction_band_bottom_eV": 1.28}, "HSE06": {"valence_band_top_eV": -0.18, "conduction_band_bottom_eV": 1.49}}, "host_static_permittivity_in_r²SCAN_principal_values": [12.6, 12.6, 12.6], "r²SCAN": {"moments_and_shares": "within VASP's atomic spheres", "nearest_atoms_of_the_replaced_atom_Å": {"As": [2.45, 2.45, 2.45, 2.45]}, "by_charge": {"+1": {"nearest_atoms_Å": {"As": [2.38, 2.38, 2.39, 2.39]}, "guest_off_its_site_Å": 0.01, "largest_move_of_a_host_atom_Å": 0.08, "the_cell's_moment_μB": 0, "highest_filled_orbital": {"eV": -0.48, "percent_on_the_guest": 45}, "lowest_empty_orbital": {"eV": 0.77, "percent_on_the_guest": 51}}, "0": {"nearest_atoms_Å": {"As": [2.39, 2.39, 2.4, 2.4]}, "guest_off_its_site_Å": 0.11, "largest_move_of_a_host_atom_Å": 0.13, "the_cell's_moment_μB": 1, "moment_on_the_guest_μB": 0.54, "highest_filled_orbital": {"eV": 0.48, "percent_on_the_guest": 48}, "lowest_empty_orbital": {"eV": 1.05, "percent_on_the_guest": 53}}, "-1": {"is_settled": false, "nearest_atoms_Å": {"As": [2.4, 2.4, 2.4, 2.4]}, "guest_off_its_site_Å": 0.0, "largest_move_of_a_host_atom_Å": 0.11, "the_cell's_moment_μB": 2, "moment_on_the_guest_μB": 1.14, "highest_filled_orbital": {"eV": 0.77, "percent_on_the_guest": 50}, "lowest_empty_orbital": {"eV": 1.21, "percent_on_the_guest": 51}}, "-2": {"nearest_atoms_Å": {"As": [2.41, 2.41, 2.41, 2.41]}, "guest_off_its_site_Å": 0.01, "largest_move_of_a_host_atom_Å": 0.06, "the_cell's_moment_μB": 3, "moment_on_the_guest_μB": 1.68, "highest_filled_orbital": {"eV": 0.97, "percent_on_the_guest": 52}, "lowest_empty_orbital": {"eV": 1.79, "percent_on_the_guest": 43}}}}, "HSE06": {"moments_and_shares": "Hirshfeld's and Voronoi's, in our DFT code", "nearest_atoms_of_the_replaced_atom_Å": {"As": [2.45, 2.45, 2.45, 2.45]}, "by_charge": {"+1": {"nearest_atoms_Å": {"As": [2.37, 2.37, 2.37, 2.38]}, "guest_off_its_site_Å": 0.01, "largest_move_of_a_host_atom_Å": 0.09, "the_cell's_moment_μB": 0, "highest_filled_orbital": {"eV": -0.64, "percent_on_the_guest": 12}, "lowest_empty_orbital": {"eV": 1.15, "percent_on_the_guest": 35}}, "0": {"nearest_atoms_Å": {"As": [2.38, 2.38, 2.39, 2.39]}, "guest_off_its_site_Å": 0.12, "largest_move_of_a_host_atom_Å": 0.15, "the_cell's_moment_μB": 1, "moment_on_the_guest_μB": 0.58, "highest_filled_orbital": {"eV": 0.3, "percent_on_the_guest": 28}, "lowest_empty_orbital": {"eV": 1.48, "percent_on_the_guest": 37}}, "-1": {"nearest_atoms_Å": {"As": [2.41, 2.41, 2.41, 2.41]}, "guest_off_its_site_Å": 0.01, "largest_move_of_a_host_atom_Å": 0.12, "the_cell's_moment_μB": 2, "moment_on_the_guest_μB": 1.26, "highest_filled_orbital": {"eV": 0.59, "percent_on_the_guest": 32}, "lowest_empty_orbital": {"eV": 1.65, "percent_on_the_guest": 36}}, "-2": {"nearest_atoms_Å": {"As": [2.42, 2.42, 2.42, 2.42]}, "guest_off_its_site_Å": 0.0, "largest_move_of_a_host_atom_Å": 0.07, "the_cell's_moment_μB": 3, "moment_on_the_guest_μB": 1.86, "highest_filled_orbital": {"eV": 0.83, "percent_on_the_guest": 34}, "lowest_empty_orbital": {"eV": 2.27, "percent_on_the_guest": 16}}}}, "DD-RSH-CAM": {"moments_and_shares": "Hirshfeld's and Voronoi's, in our DFT code", "nearest_atoms_of_the_replaced_atom_Å": {"As": [2.45, 2.45, 2.45, 2.45]}, "by_charge": {"+1": {"nearest_atoms_Å": {"As": [2.36, 2.36, 2.36, 2.37]}, "guest_off_its_site_Å": 0.01, "largest_move_of_a_host_atom_Å": 0.09, "the_cell's_moment_μB": 0, "highest_filled_orbital": {"eV": -0.66, "percent_on_the_guest": 6}, "lowest_empty_orbital": {"eV": 1.26, "percent_on_the_guest": 34}}, "0": {"nearest_atoms_Å": {"As": [2.38, 2.38, 2.39, 2.39]}, "guest_off_its_site_Å": 0.12, "largest_move_of_a_host_atom_Å": 0.14, "the_cell's_moment_μB": 1, "moment_on_the_guest_μB": 0.68, "highest_filled_orbital": {"eV": 0.22, "percent_on_the_guest": 24}, "lowest_empty_orbital": {"eV": 1.55, "percent_on_the_guest": 36}}, "-1": {"nearest_atoms_Å": {"As": [2.41, 2.41, 2.41, 2.42]}, "guest_off_its_site_Å": 0.01, "largest_move_of_a_host_atom_Å": 0.12, "the_cell's_moment_μB": 2, "moment_on_the_guest_μB": 1.42, "highest_filled_orbital": {"eV": 0.49, "percent_on_the_guest": 27}, "lowest_empty_orbital": {"eV": 1.7, "percent_on_the_guest": 34}}, "-2": {"nearest_atoms_Å": {"As": [2.43, 2.43, 2.43, 2.43]}, "guest_off_its_site_Å": 0.0, "largest_move_of_a_host_atom_Å": 0.06, "the_cell's_moment_μB": 3, "moment_on_the_guest_μB": 2.05, "highest_filled_orbital": {"eV": 0.73, "percent_on_the_guest": 29}, "lowest_empty_orbital": {"eV": 2.38, "percent_on_the_guest": 8}}}}}, "structure": {"host": {"relaxed_in": "r²SCAN", "relaxed_by": "our DFT code", "cell": {"a": 5.671}, "sites": [["Ga", "3c", 0, 0.5, 0.5], ["Al", "1a", 0, 0, 0], ["As", "4e", 0.2498, 0.2498, 0.2498]], "starting_structure": "an ordered model of a disordered alloy, made by putting other elements into a structure from the Materials Project or the Crystallography Open Database and relaxing it with the learned potential PET-OMat"}, "defect_in_r²SCAN": {"supercell_vectors_Å": [[-5.671, -5.671, 5.671], [-5.671, 5.671, 5.671], [-5.671, 0.0, -11.342]], "the_16_nearest_atoms_from_the_guest_by_charge_Å": {"+1": [["As", 1.38, 1.38, 1.37], ["As", -1.37, 1.38, -1.38], ["As", 1.38, -1.38, -1.38], ["As", -1.38, -1.39, 1.38], ["Ga", -2.82, 0.02, 2.84], ["Ga", -2.83, -2.84, -0.05], ["Ga", 0.05, -2.84, 2.83], ["Ga", -0.02, 2.84, 2.83], ["Ga", 2.85, -0.04, 2.82], ["Ga", -2.83, -0.04, -2.84], ["Ga", -2.83, 2.84, 0.03], ["Ga", -0.03, -2.83, -2.84], ["Ga", 2.84, -2.83, 0.03], ["Ga", 0.04, 2.84, -2.85], ["Ga", 2.84, 0.03, -2.85], ["Ga", 2.85, 2.84, -0.05]], "0": [["As", 1.35, 1.44, 1.34], ["As", -1.36, 1.44, -1.34], ["As", 1.47, -1.23, -1.44], ["As", -1.47, -1.23, 1.44], ["Ga", 0.01, -2.69, 2.81], ["Ga", -0.01, -2.69, -2.82], ["Ga", -2.84, -2.71, 0.0], ["Ga", 2.85, -2.71, 0.0], ["Ga", 2.83, 0.09, 2.81], ["Ga", -2.83, 0.09, -2.82], ["Ga", -0.01, 2.91, 2.81], ["Ga", 0.01, 2.91, -2.81], ["Ga", 2.82, 2.92, -0.03], ["Ga", -2.82, 2.92, 0.02], ["Ga", -2.89, 0.12, 2.89], ["Ga", 2.89, 0.12, -2.89]], "-1, not settled": [["As", 1.43, -1.31, -1.42], ["As", 1.42, 1.31, 1.43], ["As", -1.42, -1.32, 1.42], ["As", -1.42, 1.32, -1.43], ["Ga", 2.82, 2.78, 0.01], ["Ga", -2.81, 2.78, -0.01], ["Ga", -2.81, -2.78, 0.02], ["Ga", 0.02, 2.78, 2.81], ["Ga", -0.01, 2.78, -2.82], ["Ga", 2.82, -2.79, -0.02], ["Ga", 0.02, -2.79, -2.82], ["Ga", -0.02, -2.79, 2.82], ["Ga", -2.86, 0.01, -2.88], ["Ga", 2.87, 0.01, 2.88], ["Ga", -2.88, -0.02, 2.87], ["Ga", 2.88, -0.02, -2.87]], "-2": [["As", 1.39, 1.4, 1.39], ["As", -1.38, 1.4, -1.39], ["As", 1.39, -1.39, -1.4], ["As", -1.39, -1.39, 1.39], ["Ga", 2.82, 0.05, 2.82], ["Ga", -2.81, 0.05, -2.83], ["Ga", -2.83, -0.04, 2.82], ["Ga", -2.81, 2.83, -0.04], ["Ga", 0.04, 2.83, 2.81], ["Ga", 2.83, -0.04, -2.82], ["Ga", 2.81, 2.83, 0.03], ["Ga", -0.03, 2.84, -2.82], ["Ga", -2.83, -2.83, 0.05], ["Ga", 2.83, -2.83, -0.05], ["Ga", -0.04, -2.83, 2.83], ["Ga", 0.05, -2.83, -2.84]]}}}, "notes": {"on all the methods": ["Charges from +3 to −3 were calculated, in a supercell of 48 atoms whose images lie 9.8 Å apart. There, at one mean-value k-point, away from Γ, VASP relaxed 44 defect structures with PBEsol, and then, with r²SCAN, the best at each charge that the defect held. A relaxation stops, often at its first step in the second functional, once it is predicted to gain under 4 meV more in the first or 8 meV in the second (16 after its first step), and that gain is counted. One that runs out of steps may have up to 50 meV left. The size correction (after Kumagai and Oba) uses a static permittivity of 12.6. Of the structures in PBEsol, 16 began from random distortions, at charges of +1, 0, −1 and −2. Where PBEsol left other forms near the best there, the lowest few were relaxed in r²SCAN too. That stage found no clearly lower state that is counted.", "Only the nearest neighbours are listed, so longer bonds may be left out.", "Every value leaves out spin–orbit coupling, which in r²SCAN narrows the host's gap by 0.10 eV (8%).", "The host was relaxed with its symmetry kept. On a coarser k-mesh that both codes took, VASP's gap with the supercell's PAW files differs from our DFT code's in HSE06 by −0.017 eV (−1.0%), and in DD-RSH-CAM by −0.084 eV (−4.5%). The conduction-band bottom is set by our DFT code's gap, so depths below it from VASP's cells would change by as much against VASP's own.", "DD-RSH-CAM's share of exact exchange comes from the electronic permittivity in r²SCAN, and wasn't made self-consistent. Fitted to the screening in the random-phase approximation on r²SCAN's bands, its inverse range is 1.20 Å⁻¹.", "The search can still miss a lower structure. In 91 settled defects of a random sample, twelve further random starting structures at each charge that they held lowered the least energy at some Fermi level by over 0.1 eV in 11, in r²SCAN's first supercell. The median of those falls was 0.4 eV (17% of the gap), and the largest 1.9 eV. Counting unstable charges too, 27 of 424 states fell by over 0.1 eV. This record's values include no such further random structures.", "To scale any error here, 0.1 eV is 6% of this crystal's gap in HSE06. The tests and other runs of ours that the methods' notes cite mostly used earlier builds of the programs."], "on r²SCAN": ["Aligned by the mean electrostatic potential, HSE06's valence-band top lies 0.18 eV below r²SCAN's, and its conduction-band bottom 0.21 eV above r²SCAN's, whose gap is 1.28 eV with the supercell's settings. Unless it is said below, a deep level stays put while those edges move, so its depth changes by that edge's shift.", "With r²SCAN, VASP also relaxed the states that are stable or nearly so in a larger supercell, of 96 atoms whose images lie 13.9 Å apart, and corrected them likewise. That changed their energies by −0.32 eV at +1, −0.18 eV at 0, −0.13 eV at −1 and −0.11 eV at −2. In that cell they and the perfect crystal were last relaxed with four k-points in place of one, which by itself changed their energies by up to 0.07 eV. The results include those changes, while the structures and the relaxation that follows a capture are the first cell's. Any other charge takes the change of the nearest one that was repeated. Counting from the valence-band top, the first cell alone gave (+1/0) at 0.69 eV; (0/−1) at 1.19 eV; (−1/−2) at 1.58 eV. A still larger cell might move (+1/0) and the formation energy by up to as much again, either way.", "At a charge of −1, with two unpaired electrons and 77% of the atoms' spin on one Ru, it has 4 As at 2.40 Å, where Al had 4 As at 2.45 Å. At a charge of −2, with three unpaired electrons and 76% of the atoms' spin on one Ru, it has 4 As at 2.41 Å, where Al had 4 As at 2.45 Å. At a charge of 0, with one unpaired electron and 69% of the atoms' spin on one Ru, it has 4 As at 2.39 Å, where Al had 4 As at 2.45 Å. At a charge of +1, it has 4 As at 2.39 Å, where Al had 4 As at 2.45 Å.", "These energies put the crystal 3 meV per atom above its competing phases of other formulas, which is within the functional's error, so it is taken as level with them, which narrows the chemical potentials' range or fixes them.", "At a charge of +1 the defect can capture an electron from the conduction-band bottom, which frees 0.84 eV. The atoms then move, by 2.7 amu^½ Å in mass-weighted distance, and give 0.18 eV to phonons. Of that relaxation, 0.03 eV is the correction for the cell's size, mostly for the ions' polarisation beyond it. The motion and its forces are only those within the cell. By the forces that set off that motion, the phonons' mean energy is 21 meV. Any error in HSE06's gap passes into these energies. This isn't the light of a transition within Ru's own d or f shells, which wasn't calculated. In our tests of an earlier version of this method in GaN, emission peaks were 0.15 to 0.9 eV too low, or 4 to 26% of its gap. In r²SCAN a larger supercell with four k-points makes the relaxation energy 39% lower. If the defect's level is nearly degenerate, those four can hide a real Jahn–Teller distortion, and that cell's value may itself be too low. Neither cell's value is known to be right. This capture's own is the first cell's, so it and the distance, Huang–Rhys factor, barrier and emission that go with it can't be trusted. The zero-phonon line doesn't depend on it.", "Where Ru has a partly filled d or f shell, its levels are less sure, since r²SCAN misplaces such a shell. The spin isn't settled, since in the first supercell, with no unpaired electrons the charge of −1 lies only about 0.05 eV higher than with two. That near the conduction-band bottom, and at so high a charge, (−1/−2) may not lie in the gap at all, given the error of the correction for the cell's size.", "With the Fermi level at the valence-band top, the formation energy is 2.91 eV at a charge of +3. By these runs that charge is never stable, and in a larger cell the defect may not keep it.", "At a charge of −3, where it isn't stable, the last carriers may be the band's own, which only so small a cell holds near the defect. The level (−1/−2) lies inside r²SCAN's own conduction band, and would leave the gap if it moved with that edge to HSE06's.", "The chemical potentials rest on energies at 0 K in r²SCAN, by our DFT code, of the elements, the host and any competing phases, each relaxed within its symmetry and searched for lower magnetic states in small cells. Those phases were picked from lists of known and predicted crystals by earlier calculations and learned potentials' estimates, so one may have been missed. Unmeasured cells that seem to be only the host with a little of the guest weren't counted."], "on HSE06": ["Our DFT code then relaxed the perfect cell and nine of the defect's structures in HSE06, on the same lattice. The perfect cell's atoms hardly moved. The valence-band top and the gap of 1.67 eV are HSE06's by our DFT code for the crystal's own cell, whose atoms were relaxed likewise, but on a k-mesh and with its symmetry kept. That hardly changed the gap.", "At each structure's end our DFT code searched for a lower electronic state, with the net spin free. The atoms were held in that search, so it can miss a state that is lower only once they have moved. For the states that count it found none more than 0.03 eV lower.", "With r²SCAN, VASP also relaxed the states that are stable or nearly so in a larger supercell, of 96 atoms whose images lie 13.9 Å apart, and corrected them likewise. That changed their energies by −0.32 eV at +1, −0.18 eV at 0, −0.13 eV at −1 and −0.11 eV at −2. In that cell they and the perfect crystal were last relaxed with four k-points in place of one, which by itself changed their energies by up to 0.07 eV. HSE06 wasn't run in that cell, and its energies at those charges are given the same changes. A still larger cell might move a level by up to as much again, either way. Any other charge takes the change of the nearest one that was repeated.", "As the Fermi level rises through the gap, the defect's charge goes from +1 to 0, then −1, then −2. (+1/0) lies 0.75 eV above the valence-band top and 0.93 eV below the conduction-band bottom. (0/−1) lies 1.18 eV above the valence-band top and 0.49 eV below the conduction-band bottom. (−1/−2) lies 1.59 eV above the valence-band top and 0.09 eV below the conduction-band bottom.", "Counting from the valence-band top, the study from r²SCAN's energies, in the same gap, has (+1/0) at 0.83 eV; (0/−1) at 1.24 eV; (−1/−2) at 1.60 eV.", "At a charge of −1, with two unpaired electrons and 63% of the atoms' spin on one Ru, it has 4 As at 2.41 Å, where Al had 4 As at 2.45 Å. At a charge of 0, with one unpaired electron and 58% of the atoms' spin on one Ru, it has 4 As at 2.39 Å, where Al had 4 As at 2.45 Å. At a charge of −2, with three unpaired electrons and 62% of the atoms' spin on one Ru, it has 4 As at 2.42 Å, where Al had 4 As at 2.45 Å. At a charge of +1, it has 4 As at 2.37 Å, where Al had 4 As at 2.45 Å.", "The defect's own relaxation in HSE06 gained 0.01 eV at +3, 0.01 eV at +2, 0.01 eV at +1, 0.00 eV at 0, 0.01 eV at −1, 0.01 eV at −2 and 0.01 eV at −3.", "At a charge of +1 the defect can capture an electron from the conduction-band bottom, which frees 0.93 eV. The atoms then move, by 2.8 amu^½ Å in mass-weighted distance, and give 0.19 eV to phonons. Of that relaxation, 0.03 eV is the correction for the cell's size, mostly for the ions' polarisation beyond it. The motion and its forces are only those within the cell. By the forces that set off that motion, the phonons' mean energy is 21 meV. Any error in HSE06's gap passes into these energies. This isn't the light of a transition within Ru's own d or f shells, which wasn't calculated. This hybrid's light, as it's calculated here, wasn't checked against measurement. In r²SCAN a larger supercell with four k-points makes the relaxation energy 39% lower. If the defect's level is nearly degenerate, those four can hide a real Jahn–Teller distortion, and that cell's value may itself be too low. Neither cell's value is known to be right. This capture's own is the first cell's, so it and the distance, Huang–Rhys factor, barrier and emission that go with it can't be trusted. The zero-phonon line doesn't depend on it.", "Where Ru has a partly filled d or f shell, its levels are less sure, since its starting structures and spins come from semilocal functionals, and a hybrid too can misplace such a shell. That near the conduction-band bottom, and at so high a charge, (−1/−2) may not lie in the gap at all, given the error of the correction for the cell's size."], "on DD-RSH-CAM": ["Our DFT code then relaxed the perfect cell and nine of the defect's structures in DD-RSH-CAM, on the same lattice. The perfect cell's atoms moved by up to 0.01 Å, which gained 0.01 eV, and the defect's structures were given the same moves beforehand. The valence-band top and the gap of 1.89 eV are DD-RSH-CAM's by our DFT code for the crystal's own cell, whose atoms were relaxed likewise, but on a k-mesh and with its symmetry kept. That widened the gap by 0.01 eV. DD-RSH-CAM's share of exact exchange falls from 100% at short range to 9% at long range, which is the inverse of the crystal's electronic permittivity, and is half way between at 0.4 Å.", "At each structure's end our DFT code searched for a lower electronic state, with the net spin free. The atoms were held in that search, so it can miss a state that is lower only once they have moved. For the states that count it found none more than 0.03 eV lower.", "With r²SCAN, VASP also relaxed the states that are stable or nearly so in a larger supercell, of 96 atoms whose images lie 13.9 Å apart, and corrected them likewise. That changed their energies by −0.32 eV at +1, −0.18 eV at 0, −0.13 eV at −1 and −0.11 eV at −2. In that cell they and the perfect crystal were last relaxed with four k-points in place of one, which by itself changed their energies by up to 0.07 eV. DD-RSH-CAM wasn't run in that cell, and its energies at those charges are given the same changes. A still larger cell might move a level by up to as much again, either way. Any other charge takes the change of the nearest one that was repeated.", "As the Fermi level rises through the gap, the defect's charge goes from +1 to 0, then −1, then −2. (+1/0) lies 0.74 eV above the valence-band top and 1.15 eV below the conduction-band bottom. (0/−1) lies 1.15 eV above the valence-band top and 0.74 eV below the conduction-band bottom. (−1/−2) lies 1.55 eV above the valence-band top and 0.35 eV below the conduction-band bottom.", "Counting from the valence-band top, the study from r²SCAN's energies, in HSE06's gap of 1.7 eV, has (+1/0) at 0.83 eV; (0/−1) at 1.24 eV; (−1/−2) at 1.60 eV. That puts (+1/0) 0.84 eV, (0/−1) 0.43 eV and (−1/−2) 0.08 eV below HSE06's conduction-band bottom.", "At a charge of −1, with two unpaired electrons and 71% of the atoms' spin on one Ru, it has 4 As at 2.41 Å, where Al had 4 As at 2.45 Å. At a charge of 0, with one unpaired electron and 68% of the atoms' spin on one Ru, it has 4 As at 2.39 Å, where Al had 4 As at 2.45 Å. At a charge of −2, with three unpaired electrons and 68% of the atoms' spin on one Ru, it has 4 As at 2.43 Å, where Al had 4 As at 2.45 Å. At a charge of +1, it has 4 As at 2.36 Å, where Al had 4 As at 2.45 Å.", "The defect's own relaxation in DD-RSH-CAM gained 0.01 eV at +3, 0.01 eV at +2, 0.01 eV at +1, 0.01 eV at 0, 0.01 eV at −1, 0.03 eV at −2 and 0.02 eV at −3.", "At a charge of −1 the defect can capture a hole from the valence-band top, which frees 1.15 eV. The atoms then move, by 3.1 amu^½ Å in mass-weighted distance, and give 0.22 eV to phonons, so the emission peaks at 0.93 eV. Of that relaxation, 0.02 eV is the correction for the cell's size, mostly for the ions' polarisation beyond it. The motion and its forces are only those within the cell. By the forces that set off that motion, the phonons' mean energy is 22 meV, and so the Huang–Rhys factor is 10. That makes the band 0.16 eV wide at half its height in the cold, and 0.26 eV at 300 K. The two states' parabolas cross 0.98 eV up, which is the classical barrier to capture without light. Any error in DD-RSH-CAM's gap passes into these energies. Stiff modes rule the phonons' mean energy, so the Huang–Rhys factor is a lower bound. This isn't the light of a transition within Ru's own d or f shells, which wasn't calculated. This hybrid's light, as it's calculated here, wasn't checked against measurement.", "Where Ru has a partly filled d or f shell, its levels are less sure, since its starting structures and spins come from semilocal functionals, and a hybrid too can misplace such a shell."]}, "run_times": ["HSE06 single point, with a search for lower states, in our DFT code, 2 runs (48 atoms): 184 to 675 s each on 8 vCPUs (AMD EPYC, Intel Xeon).", "HSE06 relaxation, with a search for lower states, in our DFT code, 10 runs (48 atoms): 74 to 890 s each on 8 vCPUs (AMD EPYC, Intel Xeon).", "HSE06 band edges of the host in our DFT code, 2 runs (8 atoms): 12 s each on 16 vCPUs (AMD EPYC).", "HSE06 relaxation of the host's own cell in our DFT code (8 atoms): 14 s on 8 vCPUs (AMD EPYC).", "DD-RSH-CAM single point, with a search for lower states, in our DFT code, 2 runs (48 atoms): 190 to 656 s each on 8 vCPUs (AMD EPYC, Intel Xeon).", "DD-RSH-CAM relaxation, with a search for lower states, in our DFT code, 10 runs (48 atoms): 203 to 2,231 s each on 8 vCPUs (AMD EPYC, Intel Xeon).", "DD-RSH-CAM band edges of the host in our DFT code, 2 runs (8 atoms): 10 to 16 s each on 16 vCPUs (AMD EPYC, Intel Xeon).", "DD-RSH-CAM relaxation of the host's own cell in our DFT code (8 atoms): 29 s on 8 vCPUs (Intel Xeon).", "HSE06 single point of a reference in our DFT code, 2 runs (1 to 2 atoms): 7 to 35 s each on 8 vCPUs (AMD EPYC).", "r²SCAN single point, with a search for lower states, in our DFT code, 5 runs (48 atoms): 39 to 71 s each on 8 vCPUs (AMD EPYC).", "r²SCAN single point of a reference in our DFT code, 2 runs (1 to 2 atoms): 3 to 6 s each on 8 vCPUs (AMD EPYC).", "G₀W₀ of the host in our DFT code (8 atoms): 11 s on 16 vCPUs (AMD EPYC).", "G₀W₀ of a doped supercell in our DFT code (48 atoms): 77 s on 16 vCPUs (AMD EPYC)."]}